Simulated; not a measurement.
{"subject": "3C-SiC with Sn on 1.56% of the Si sites (7.6×10²⁰ cm⁻³)", "series": ["Dopants on 1.56% of the Si sites of 3C-SiC (7.6×10²⁰ cm⁻³)", "Sn on Si in 3C-SiC"], "host": {"name": "3C-SiC", "space_group": "F-43m", "conventional_vectors_ang": {"a": [4.357, 0.0, 0.0], "b": [0.0, 0.0, 4.357], "c": [0.0, -4.357, 0.0]}, "about": "Its lattice was relaxed beforehand in our DFT code, with r²SCAN.", "conduction_edge_at": "X", "valence_edge_at": "Γ"}, "cell": {"about": "One neutral dopant in a periodic cell with the undoped lattice, so the dopants form an ordered array, all of them substitutional, with no pairs, clusters or compensating defects. It doesn't show whether so much can be dissolved, or how much of it would be active in a real sample. In particular, one neutral dopant can't form a negative DX centre by taking another's electron.", "formula": "Si63C64Sn", "nearest_dopants_apart_ang": 12.3, "vectors_ang": [[0.0, 8.713, 8.713], [8.713, 0.0, 8.713], [8.713, 8.713, 0.0]]}, "structure": {"method": "r²SCAN in VASP 6.6.1 (our patched build), on a k-mesh of 3×3×3, through Γ, with our own optimiser. PBEsol first relaxed 6 starts with no symmetry in a cell of 64 atoms: the dopant on its site, with its neighbours moved out or in, with a bond broken in either of two ways, and shaken. r²SCAN then relaxed the lowest few there, each with the symmetry that it nearly had, and the best once more with no symmetry and a bond stretched. The lowest, and up to three others that might be lower at this concentration, were then relaxed in this cell. A form with less symmetry is taken only if it's lower by about 0.03 eV. In r²SCAN, a dopant whose valence differs from the replaced atom's began with a moment, and unless one is given lost it, or was lower without it. A hybrid's own relaxation, which wasn't run, might trap a carrier that this leaves free.", "site": "Si site, beside 4 C", "point_group": "-43m", "keeps_the_site's_symmetry": true, "dopant's_move_ang": 0.0, "bonds_ang": ["C 2.084", "C 2.084", "C 2.084", "C 2.084"], "the_replaced_atom's_bonds_ang": ["C 1.887", "C 1.887", "C 1.887", "C 1.887"], "atoms_near_the_dopant_ang": ["Sn 0.000 0.000 0.000", "C 1.203 -1.203 -1.203", "C 1.203 1.203 1.203", "C -1.203 -1.203 1.203", "C -1.203 1.203 -1.203", "Si 2.208 2.208 0.010", "Si -2.208 -2.208 0.010", "Si 2.208 0.010 2.208", "Si -0.010 -2.208 2.208", "Si -2.208 0.010 -2.208", "Si -0.010 2.208 -2.208", "Si 0.010 2.208 2.208", "Si -2.208 -0.010 2.208", "Si -2.208 2.208 -0.010", "Si 0.010 -2.208 -2.208", "Si 2.208 -0.010 -2.208", "Si 2.208 -2.208 -0.010", "C 3.266 1.089 -1.089", "C -1.089 -3.266 -1.089", "C 3.266 -1.089 1.089", "C 1.089 -3.266 1.089", "C -1.089 -1.089 -3.266", "C 1.089 1.089 -3.266", "C 1.089 -1.089 3.266", "C 1.089 3.266 -1.089", "C -3.266 -1.089 -1.089", "C -1.089 1.089 3.266", "C -1.089 3.266 1.089", "C -3.266 1.089 1.089"]}, "lattice_strain": {"method": "r²SCAN in VASP 6.6.1 (our patched build): the doped cell's stress, less the undoped cell's and corrected for the plane waves' cutoff and the forces left on its atoms, over the host's stiffness. This is the strain that would free the cell, to first order, averaged over the dopant's orientations. It includes the free carriers' own effect. The bands below are at the undoped lattice, and the gap's further change is the undoped host's under this strain, in r²SCAN.", "known_error": "Against measured lattices, for 17 dopants in Si, Ge, diamond, GaAs, GaSb and two oxides, the median error in the strain over the dopants' density was 0.25 Å³, or 9%, with every sign right, which passed our check. In those oxides, Nb's in SrTiO₃ was 1% too large, and Sn's in In₂O₃ 37% too small. It has no layered host.", "mean_linear_strain_percent": 0.248, "linear_strain_over_the_dopants'_density_ang3": 3.29, "gap's_further_change_eV": 0.005}, "bands": {"method": "Each method is a self-consistent run in VASP 6.6.1 (our patched build) on the structure above, with a Gaussian smearing of 0.08 eV and no spin–orbit coupling. Our own script unfolds its orbitals by projecting them on the host's Bloch states. A doped cell's band edge is where most of the weight of the host's edge state has gone, so the dopant's own states may lie in the gap beyond it. Where the dopant splits degenerate states, an edge or valley is the mean of those that fold onto one k-point of the cell. Changes are from the same cell with no dopant, and an edge's own shift is against the mean potential at the cores of the host's atoms beyond the dopant's neighbours. A share on an atom is that of the weight within all the atoms' spheres. Carriers count as free where over half of their orbital (or 35%, if that gives a whole number of them) lies on the host's few states nearest the edge, or nearly all on its nearest dozen, and the edge itself holds some. Two filled orbitals that share one such state evenly count as one. The plane waves reach 430 eV, with the PAW files C_GW, Si_GW and Sn_d.", "known_error": "For 11 isovalent dopants in tetrahedral hosts and In₂O₃, HSE06's change of gap, with the lattice free, always had the measured sign, and a median error of 0.02 eV, or 18% (15 to 34% in the meta-GGAs). It missed our check on the differences between one host's dopants. In our tests on F in ZnO and Al in Si, a cutoff of 620 eV with finer grids moved the meta-GGAs' change of gap, Fermi level and mass by at most 1%. For Al in 54 atoms of Si, a finer k-mesh moved HSE06's by 3%, 1% and under 1%. The array's shape matters. For 147 dopants in two shapes of cell, scaled to one concentration, r²SCAN's change of gap differed by a median of 0.012 eV (28% of it), and for one in ten by over 0.04 eV, or more than its own size.", "HSE06, a screened hybrid": {"k_mesh": "2×2×2, through Γ", "spin": "It was run without spin.", "outcome": "It gives no free carriers.", "undoped_gap_eV": 2.223, "gap_change_eV": -0.006, "conduction_edge": {"shift_eV": 0.007, "weight_kept_percent": 99, "on_the_dopant_percent": 2.0}, "valence_edge": {"shift_eV": 0.014, "weight_kept_percent": 95, "on_the_dopant_percent": 2.0}, "gap_between_the_cell's_filled_and_empty_bands_at_the_k_points_run_eV": 2.217, "conduction_band_at_the_level_that_one_electron_for_each_dopant_would_reach": {"slope_over_the_undoped_band's": 0.99, "at_each_pair_of_k_points": [0.99, 1.0], "with_only_the_seven_nearest_put_down_to_the_array": 0.99, "with_the_array's_own_slowing": 0.99, "weight_kept_percent": 99, "on_the_dopant_percent": 1.8, "mostly_in_its_shell": "d", "on_the_replaced_atom_when_undoped_percent": 1.1}}, "r²SCAN, a meta-GGA": {"k_mesh": "6×6×6, through Γ", "spin": "It was run without spin.", "outcome": "It gives no free carriers.", "undoped_gap_eV": 1.72, "gap_change_eV": -0.005, "conduction_edge": {"shift_eV": 0.009, "weight_kept_percent": 99, "on_the_dopant_percent": 2.0}, "valence_edge": {"shift_eV": 0.015, "weight_kept_percent": 95, "on_the_dopant_percent": 1.9}, "gap_between_the_cell's_filled_and_empty_bands_at_the_k_points_run_eV": 1.716, "conduction_band_at_the_level_that_one_electron_for_each_dopant_would_reach": {"slope_over_the_undoped_band's": 0.99, "at_each_pair_of_k_points": [0.99, 0.99], "with_only_the_seven_nearest_put_down_to_the_array": 0.99, "with_the_array's_own_slowing": 0.99, "weight_kept_percent": 99, "on_the_dopant_percent": 1.9, "mostly_in_its_shell": "d", "on_the_replaced_atom_when_undoped_percent": 1.1}}, "TASK, a meta-GGA made for band gaps": {"k_mesh": "6×6×6, through Γ", "spin": "It was run without spin.", "outcome": "It gives no free carriers.", "undoped_gap_eV": 1.99, "gap_change_eV": -0.006, "conduction_edge": {"shift_eV": 0.011, "weight_kept_percent": 99, "on_the_dopant_percent": 2.1}, "valence_edge": {"shift_eV": 0.016, "weight_kept_percent": 95, "on_the_dopant_percent": 1.9}, "gap_between_the_cell's_filled_and_empty_bands_at_the_k_points_run_eV": 1.984, "conduction_band_at_the_level_that_one_electron_for_each_dopant_would_reach": {"slope_over_the_undoped_band's": 0.99, "at_each_pair_of_k_points": [0.99, 0.99], "with_only_the_seven_nearest_put_down_to_the_array": 0.99, "with_the_array's_own_slowing": 0.99, "weight_kept_percent": 99, "on_the_dopant_percent": 1.9, "mostly_in_its_shell": "d", "on_the_replaced_atom_when_undoped_percent": 1.1}}, "LAK, a meta-GGA made for gaps and bonding": {"k_mesh": "6×6×6, through Γ", "spin": "It was run without spin.", "outcome": "It gives no free carriers.", "undoped_gap_eV": 2.134, "gap_change_eV": -0.017, "conduction_edge": {"shift_eV": 0.003, "weight_kept_percent": 99, "on_the_dopant_percent": 2.1}, "valence_edge": {"shift_eV": 0.02, "weight_kept_percent": 94, "on_the_dopant_percent": 2.3}, "gap_between_the_cell's_filled_and_empty_bands_at_the_k_points_run_eV": 2.117, "conduction_band_at_the_level_that_one_electron_for_each_dopant_would_reach": {"slope_over_the_undoped_band's": 1.0, "at_each_pair_of_k_points": [1.0, 1.0], "with_only_the_seven_nearest_put_down_to_the_array": 1.0, "with_the_array's_own_slowing": 0.99, "weight_kept_percent": 99, "on_the_dopant_percent": 1.9, "mostly_in_its_shell": "d", "on_the_replaced_atom_when_undoped_percent": 1.2}}, "agreement": "The methods agree on the number of free carriers. At the undoped lattice the gap changes by no more than 0.01 eV in HSE06, r²SCAN and TASK, and narrows in LAK."}, "run_times": ["PBEsol relaxation of a doped cell in VASP, 6 runs (64 atoms): 137 to 469 s each on 8 vCPUs (AMD EPYC).", "r²SCAN relaxation of a doped cell in VASP (64 atoms): 397 s on 8 vCPUs (AMD EPYC).", "r²SCAN relaxation of a doped cell in VASP, 2 runs (64 to 128 atoms): 1,295 to 1,518 s each on 16 vCPUs (AMD EPYC).", "r²SCAN stress of the doped cell in VASP (128 atoms): 2,445 s on 32 vCPUs (AMD EPYC).", "r²SCAN stress of the undoped cell in VASP (128 atoms): 2,043 s on 32 vCPUs (AMD EPYC).", "r²SCAN bands of the doped cell in VASP (128 atoms): 1,044 s on 32 vCPUs (AMD EPYC).", "r²SCAN bands of the undoped cell in VASP (128 atoms): 994 s on 32 vCPUs (Intel Xeon).", "TASK bands of the doped cell in VASP (128 atoms): 1,153 s on 32 vCPUs (AMD EPYC).", "TASK bands of the undoped cell in VASP (128 atoms): 1,494 s on 32 vCPUs (AMD EPYC).", "LAK bands of the doped cell in VASP (128 atoms): 1,218 s on 32 vCPUs (Intel Xeon).", "LAK bands of the undoped cell in VASP (128 atoms): 1,757 s on 32 vCPUs (AMD EPYC).", "HSE06 bands of the doped cell in VASP (128 atoms): 10,911 s on 32 vCPUs (AMD EPYC).", "HSE06 bands of the undoped cell in VASP (128 atoms): 10,121 s on 32 vCPUs (AMD EPYC)."]}